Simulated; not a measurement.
{"formula": "AlF3", "space_group": "R-3c", "property": "a dopant's or impurity's charge states, levels and formation energy", "of": {"defect": "B on Al's site"}, "series": ["Guests on Al's site in AlF3 (R-3c)", "B on Al's site in different crystals"], "results": {"r²SCAN": {"method": {"name": "r²SCAN supercell at one k-point, searched from several starting structures in PBEsol, corrected for its size, and set against HSE06's band edges, with the energies of the states that are stable or nearly so from a larger supercell of 152 atoms", "program": "VASP 6.6.1 for the supercells and the alignment of the band edges, and our DFT code for the host's permittivities, gap in HSE06 and competing phases, with our own scripts for the search, the relaxations and the size correction", "known_error": "As it's run here, against 16 measured levels of s and p elements on a site (12 in Si or Ge), this method was 0.09 eV off on average, or 7% of the gap (34% at worst), where guessing mid-gap is 31% off. That passed our mark. It gave no value for 2 more. The tests of the method as it's run here weren't blind: the calculation, and our rules for which values count, were refined after results on those cases had been seen, though nothing was fitted to them. Localised holes have come out as much as 0.8 eV too deep, which for Zn in Ga₂O₃ was 108% of the measured depth. Formation energies were checked only for 8 interstitial 3d metals in Si, and were 0.43 eV (16%) from measured ones on average, and mostly too low.", "formation_energies": "They are VASP's, all lowered by 0.26 eV, which is our DFT code's difference from it on single points at a charge of 0, each with its own elements. That is because VASP's PAW files here are lighter."}, "values": {"host_band_gap_in_HSE06_eV": 10.52, "stable_charges": [1, 0, -1], "further_charges_may_be_stable": true, "transition_levels": [{"charges": "+1/0", "rests_on": "the carrier's orbital in the distorted cell without it, which avoids self-interaction", "above_valence_band_eV": 3.68, "below_conduction_band_eV": 6.84, "kind": "hole localised at the defect"}, {"charges": "0/-1", "above_valence_band_eV": 9.32, "below_conduction_band_eV": 1.2}], "formation_energy_with_fermi_level_at_valence_band_top_eV": {"+1": -0.59, "0": 3.09, "-1": 12.41, "-2": 23.55}, "formation_energy_with_fermi_level_in_mid_gap_eV": 3.09, "growth_for_these_energies": {"favours_the_defect": "most", "chemical_potentials_from_elements_at_0_K_eV": {"B": 0.0, "Al": -3.5}, "in_equilibrium_with": ["solid BF₃ from the Materials Project"]}, "unpaired_electrons": {"+1": 1, "0": 0, "-1": 1}, "capture_of_a_carrier": {"charge_before": 1, "captures": "electron", "zero_phonon_line_eV": 6.84, "relaxation_energy_eV": 2.19, "mean_phonon_energy_meV": 67, "huang_rhys_factor": 32.8, "classical_barrier_to_nonradiative_capture_eV": 2.48, "emission_peak_if_radiative_eV": 4.65, "emission_width_at_300_K_eV": 0.97}}, "bader_charges": {"method": "Bader's partition of r²SCAN's density in our DFT code, on VASP's structures and spins, in units of e. They are usually much smaller than formal charges.", "by_the_cell's_charge": {"0": {"guest": 2.54, "atom_that_it_replaces": 2.66, "nearest_neighbours": [{"element": "F", "count": 4, "mean_charge": -0.87, "in_the_perfect_crystal": -0.89}]}, "−1": {"guest": 1.78, "atom_that_it_replaces": 2.66, "nearest_neighbours": [{"element": "F", "count": 3, "mean_charge": -0.89, "in_the_perfect_crystal": -0.89}]}}}, "second_code": {"method": "Our DFT code repeated the stable states in r²SCAN as single points on VASP's structures and spins, with its own PAW files and its own energies of the elements. It then searched each for a lower electronic state, with the spin free and the atoms held. The structures, the band edges, any change in a larger supercell and any hydrogen-like estimate are taken from the first calculation, so those aren't checked. For a localised carrier only the closed shell at its structure was repeated, since its energy is taken from that.", "levels_above_valence_band": {"(+1/0)": {"VASP_eV": 3.68, "dft_eV": 3.68, "difference_as_percent_of_the_gap": 0.0}, "(0/−1)": {"VASP_eV": 9.32, "dft_eV": 9.4, "difference_as_percent_of_the_gap": 0.8}}, "formation_energy_from_the_elements_in_mid_gap": {"VASP_eV": 6.84, "dft_eV": 6.59, "difference_as_percent": -3.7}, "search_by_charge": {"0": "It found no state more than 0.05 eV lower.", "−1": "It found no state more than 0.05 eV lower."}}}, "HSE06": {"method": {"name": "HSE06 supercell at one k-point, with the atoms relaxed from where r²SCAN left them after a search in PBEsol, and also from where the other hybrid did, and corrected for its size, with r²SCAN's changes of energy in a larger supercell of 152 atoms", "program": "Our DFT code, after the semilocal runs in VASP 6.6.1, with our own scripts for the search, the relaxations and the size correction", "known_error": "As it's run here, against 18 measured levels of s and p elements on a site (13 in Si or Ge), this method was 0.08 eV off on average, or 9% of the gap (36% at worst), and mostly too high, where guessing mid-gap is 32% off. That passed our mark. The tests of the method as it's run here weren't blind: the calculation, and our rules for which values count, were refined after results on those cases had been seen, though nothing was fitted to them. It usually binds a localised hole less deeply than the study in r²SCAN does."}, "values": {"host_band_gap_eV": 10.54, "stable_charges": [2, 1, 0, -1], "transition_levels": [{"charges": "+2/+1", "above_valence_band_eV": 0.99, "below_conduction_band_eV": 9.55}, {"charges": "+1/0", "above_valence_band_eV": 1.79, "below_conduction_band_eV": 8.76}, {"charges": "0/-1", "above_valence_band_eV": 9.61, "below_conduction_band_eV": 0.94}], "capture_of_a_carrier": {"charge_before": 1, "captures": "electron", "zero_phonon_line_eV": 8.76, "relaxation_energy_eV": 2.5, "mean_phonon_energy_meV": 66, "huang_rhys_factor": 38.2, "classical_barrier_to_nonradiative_capture_eV": 3.9, "emission_peak_if_radiative_eV": 6.25, "emission_width_at_300_K_eV": 1.03}}}, "DD-RSH-CAM": {"method": {"name": "DD-RSH-CAM supercell at one k-point, with the atoms relaxed from where r²SCAN left them after a search in PBEsol, and also from where the other hybrid did, and corrected for its size, with r²SCAN's changes of energy in a larger supercell of 152 atoms", "program": "Our DFT code, after the semilocal runs in VASP 6.6.1, with our own scripts for the search, the relaxations and the size correction", "known_error": "As it's run here, against 16 measured levels of s and p elements on a site (13 in Si or Ge), this method was 0.10 eV off on average, or 10% of the gap (42% at worst), and mostly too high, where guessing mid-gap is 31% off. That passed our mark. It gave no value for 2 more. The tests of the method as it's run here weren't blind: the calculation, and our rules for which values count, were refined after results on those cases had been seen, though nothing was fitted to them. Localised holes have come out over 1 eV too deep, which for Li in MgO is over 150% of the measured depth."}, "values": {"host_band_gap_eV": 15.53, "stable_charges": [2, 1, 0, -1, -2], "transition_levels": [{"charges": "+2/+1", "above_valence_band_eV": 4.37, "below_conduction_band_eV": 11.16}, {"charges": "+1/0", "above_valence_band_eV": 5.25, "below_conduction_band_eV": 10.27}, {"charges": "0/-1", "above_valence_band_eV": 13.29, "below_conduction_band_eV": 2.24}, {"charges": "-1/-2", "above_valence_band_eV": 14.92, "below_conduction_band_eV": 0.6}], "capture_of_a_carrier": {"charge_before": 1, "captures": "electron", "zero_phonon_line_eV": 10.27, "relaxation_energy_eV": 2.8, "mean_phonon_energy_meV": 63, "huang_rhys_factor": 44.3, "classical_barrier_to_nonradiative_capture_eV": 4.99, "emission_peak_if_radiative_eV": 7.47, "emission_width_at_300_K_eV": 1.08}}}}, "agreement": "The functionals r²SCAN, HSE06 and DD-RSH-CAM agree that this defect can turn positive (a donor level) or negative (an acceptor level), but not on its charges: in r²SCAN it is stable at a charge of +1, 0 and −1; in HSE06 at +2, +1, 0 and −1; in DD-RSH-CAM at +2, +1, 0, −1 and −2. A level counts here however deep it is, and needn't dope the crystal. In r²SCAN a state at a disputed charge isn't counted, so that difference may not be real. Further charges may be stable in r²SCAN. Of the levels that can be compared, (+2/+1) differs most: HSE06 and DD-RSH-CAM put it 9% and 28% of the way up their gaps, and differ by 19% of the gap. These results aren't independent: the hybrids start from r²SCAN's structures and spins, or from each other's, and try no other charge, and r²SCAN takes HSE06's band edges.", "formation_energy_from_the_elements_in_mid_gap": {"about": "The guest comes from its element at 0 K, and any atom that it replaces returns to its own, so no compound limits their chemical potentials. The Fermi level is in the middle of HSE06's gap, and each method has its own lowest charge there. The elements have r²SCAN's structures and magnetic orders in each method, but for weak moments and moves worth under 0.05 eV, and any change that r²SCAN found in a larger supercell is added in each. Unless it's noted otherwise, the r²SCAN and rev-vdW-DF2 values are VASP's, shifted by our DFT code's difference from it on single points in r²SCAN. The HSE06 value comes from the same code and supercells as its levels, with no dispersion forces. The rev-vdW-DF2 value comes from single points in VASP on r²SCAN's structures and spins, at each charge within 0.5 eV of the lowest in r²SCAN. HSE06's and rev-vdW-DF2's formation energies haven't been checked against measurements. The shift of VASP's values is 0.26 eV downwards.", "r²SCAN": {"program": "VASP, shifted towards our DFT code", "charge": 0, "energy_eV": 6.59}, "HSE06": {"program": "our DFT code", "charge": 0, "energy_eV": 6.29, "by_charge_with_fermi_level_at_valence_band_top_eV": {"+2": 3.51, "+1": 4.51, "0": 6.29, "−1": 15.9}}, "rev-vdW-DF2": {"program": "VASP, shifted towards our DFT code", "charge": 0, "energy_eV": 6.13}, "agreement": {"on_the_sign": "they agree", "spread_eV": 0.46, "spread_as_percent_of_the_mean_size": 7}}, "explaining_quantities": {"about": "These are for the first supercell, and the charges that came out stable, except those whose energy is only an estimate. Each functional relaxes from the last one's structure, and stops once it's predicted to gain under 8 meV more (16 in r²SCAN, after its first step), so distances may be a few hundredths of an Å off its own minimum, or still the last one's. One k-point can split bonds that should be equal, by as much as 6% for a soft centre in a narrow gap, and so a splitting of that size doesn't show a real distortion. A guest's move off its site may be false too. Orbitals are Kohn–Sham ones at the supercell's one k-point, which misses the band edges, and count from that functional's own valence-band top with no correction for the cell's charge, so they aren't transition levels. The nearest atoms needn't all be bonded.", "host_band_edges_on_r²SCAN's_structure_with_the_mean_potentials_aligned": {"r²SCAN": {"valence_band_top_eV": 0.0, "conduction_band_bottom_eV": 9.08}, "HSE06": {"valence_band_top_eV": -1.18, "conduction_band_bottom_eV": 9.34}}, "host_static_permittivity_in_r²SCAN_principal_values": [4.7, 4.7, 5.0], "r²SCAN": {"moments_and_shares": "within VASP's atomic spheres", "nearest_atoms_of_the_replaced_atom_Å": {"F": [1.8, 1.8, 1.8, 1.8, 1.8, 1.8]}, "by_charge": {"+1": {"nearest_atoms_Å": {"F": [1.38, 1.41, 1.43, 1.45, 2.54, 2.57]}, "guest_off_its_site_Å": 0.62, "largest_move_of_a_host_atom_Å": 0.85, "percent_of_the_trapped_carrier_on_the_guest": 0}, "0": {"nearest_atoms_Å": {"F": [1.39, 1.43, 1.45, 1.46, 2.45, 2.48]}, "guest_off_its_site_Å": 0.56, "largest_move_of_a_host_atom_Å": 0.59, "the_cell's_moment_μB": 0, "highest_filled_orbital": {"eV": 1.74, "percent_on_the_guest": 0}, "lowest_empty_orbital": {"eV": 9.58, "percent_on_the_guest": 3}}, "-1": {"nearest_atoms_Å": {"F": [1.47, 1.48, 1.48, 2.38, 2.41, 2.46]}, "guest_off_its_site_Å": 0.57, "largest_move_of_a_host_atom_Å": 0.41, "the_cell's_moment_μB": 1, "moment_on_the_guest_μB": 0.52, "highest_filled_orbital": {"eV": 6.81, "percent_on_the_guest": 65}, "lowest_empty_orbital": {"eV": 9.71, "percent_on_the_guest": 9}}}}, "HSE06": {"moments_and_shares": "Hirshfeld's and Voronoi's, in our DFT code", "nearest_atoms_of_the_replaced_atom_Å": {"F": [1.8, 1.8, 1.8, 1.8, 1.8, 1.8]}, "by_charge": {"+2": {"nearest_atoms_Å": {"F": [1.39, 1.39, 1.39, 1.41, 2.55, 2.67]}, "guest_off_its_site_Å": 0.7, "largest_move_of_a_host_atom_Å": 1.16, "the_cell's_moment_μB": 2, "moment_on_the_guest_μB": 0.0, "highest_filled_orbital": {"eV": 0.05, "percent_on_the_guest": 0}, "lowest_empty_orbital": {"eV": 3.08, "percent_on_the_guest": 0}}, "+1": {"nearest_atoms_Å": {"F": [1.36, 1.41, 1.42, 1.44, 2.54, 2.75]}, "guest_off_its_site_Å": 0.62, "largest_move_of_a_host_atom_Å": 0.81, "the_cell's_moment_μB": 1, "moment_on_the_guest_μB": 0.0, "highest_filled_orbital": {"eV": 1.71, "percent_on_the_guest": 0}, "lowest_empty_orbital": {"eV": 3.29, "percent_on_the_guest": 0}}, "0": {"nearest_atoms_Å": {"F": [1.38, 1.42, 1.44, 1.45, 2.47, 2.49]}, "guest_off_its_site_Å": 0.57, "largest_move_of_a_host_atom_Å": 0.6, "the_cell's_moment_μB": 0, "highest_filled_orbital": {"eV": 1.72, "percent_on_the_guest": 0}, "lowest_empty_orbital": {"eV": 11.06, "percent_on_the_guest": 1}}, "-1": {"nearest_atoms_Å": {"F": [1.46, 1.47, 1.47, 2.37, 2.41, 2.46]}, "guest_off_its_site_Å": 0.58, "largest_move_of_a_host_atom_Å": 0.41, "the_cell's_moment_μB": 1, "moment_on_the_guest_μB": 0.63, "highest_filled_orbital": {"eV": 7.4, "percent_on_the_guest": 64}, "lowest_empty_orbital": {"eV": 11.15, "percent_on_the_guest": 6}}}}, "DD-RSH-CAM": {"moments_and_shares": "Hirshfeld's and Voronoi's, in our DFT code", "nearest_atoms_of_the_replaced_atom_Å": {"F": [1.77, 1.77, 1.77, 1.77, 1.77, 1.77]}, "by_charge": {"+2": {"nearest_atoms_Å": {"F": [1.35, 1.38, 1.38, 1.39, 2.58, 2.64]}, "guest_off_its_site_Å": 0.76, "largest_move_of_a_host_atom_Å": 1.06, "the_cell's_moment_μB": 2, "moment_on_the_guest_μB": 0.0, "highest_filled_orbital": {"eV": 0.06, "percent_on_the_guest": 0}, "lowest_empty_orbital": {"eV": 9.61, "percent_on_the_guest": 0}}, "+1": {"nearest_atoms_Å": {"F": [1.33, 1.39, 1.39, 1.41, 2.59, 2.63]}, "guest_off_its_site_Å": 0.73, "largest_move_of_a_host_atom_Å": 0.97, "the_cell's_moment_μB": 1, "moment_on_the_guest_μB": 0.0, "highest_filled_orbital": {"eV": 1.64, "percent_on_the_guest": 0}, "lowest_empty_orbital": {"eV": 10.05, "percent_on_the_guest": 0}}, "0": {"nearest_atoms_Å": {"F": [1.34, 1.39, 1.42, 1.42, 2.49, 2.52]}, "guest_off_its_site_Å": 0.64, "largest_move_of_a_host_atom_Å": 0.66, "the_cell's_moment_μB": 0, "highest_filled_orbital": {"eV": 1.92, "percent_on_the_guest": 0}, "lowest_empty_orbital": {"eV": 16.1, "percent_on_the_guest": 1}}, "-1": {"nearest_atoms_Å": {"F": [1.43, 1.44, 1.44, 2.4, 2.4, 2.48]}, "guest_off_its_site_Å": 0.62, "largest_move_of_a_host_atom_Å": 0.45, "the_cell's_moment_μB": 1, "moment_on_the_guest_μB": 0.65, "highest_filled_orbital": {"eV": 8.82, "percent_on_the_guest": 66}, "lowest_empty_orbital": {"eV": 16.23, "percent_on_the_guest": 3}}, "-2": {"nearest_atoms_Å": {"F": [2.04, 2.1, 2.1, 2.12, 2.13, 2.18]}, "guest_off_its_site_Å": 0.03, "largest_move_of_a_host_atom_Å": 0.53, "the_cell's_moment_μB": 0, "highest_filled_orbital": {"eV": 7.84, "percent_on_the_guest": 60}, "lowest_empty_orbital": {"eV": 16.52, "percent_on_the_guest": 3}}}}}, "structure": {"host": {"relaxed_in": "r²SCAN", "relaxed_by": "our DFT code", "cell": {"a": 4.884, "c": 12.484}, "sites": [["Al", "6b", 0, 0, 0], ["F", "18e", 0.4135, 0, 0.25]], "starting_structure": "a measured one from the Crystallography Open Database"}, "defect_in_r²SCAN": {"supercell_vectors_Å": [[-4.884, -8.459, 0.0], [-9.768, 0.0, 0.0], [-4.884, -2.82, -8.323]], "the_16_nearest_atoms_from_the_guest_by_charge_Å": {"+1": [["F", -0.46, 0.25, -1.28], ["F", 0.92, -1.04, 0.28], ["F", 0.56, 1.2, 0.52], ["F", -1.19, -0.35, 0.74], ["F", 1.9, 0.09, -1.68], ["F", -0.64, -1.91, -1.6], ["F", -0.86, 1.56, 2.51], ["Al", 0.12, 2.7, 1.55], ["F", 2.12, -0.1, 2.43], ["Al", -2.34, -1.59, 1.59], ["F", -1.25, 3.02, 0.43], ["Al", 2.59, -1.51, 1.44], ["F", -0.96, -1.97, 2.66], ["F", -1.87, -2.92, 0.46], ["F", -3.17, 0.15, -1.58], ["F", 3.6, -0.47, 0.41]], "0": [["F", -0.48, 0.53, -1.19], ["F", 0.95, -1.02, 0.33], ["F", -1.2, -0.42, 0.71], ["F", 0.58, 1.16, 0.67], ["F", -0.48, -1.83, -1.56], ["F", 1.89, 0.04, -1.61], ["Al", 0.17, 2.67, 1.67], ["F", -0.83, 1.54, 2.63], ["Al", -2.29, -1.65, 1.63], ["F", 2.13, -0.15, 2.53], ["F", -1.22, 3.03, 0.59], ["Al", 2.59, -1.54, 1.52], ["F", -3.16, 0.09, -1.5], ["F", -0.91, -2.01, 2.72], ["F", -1.84, -3.01, 0.55], ["Al", -2.28, 1.15, -2.6]], "-1": [["F", 1.23, -0.07, -0.81], ["F", -0.96, 0.73, -0.86], ["F", 0.35, 0.97, 1.07], ["F", -1.84, -0.62, 1.37], ["F", -0.81, -2.04, -1.0], ["F", 0.93, -1.87, 1.3], ["F", 1.91, 2.32, -0.84], ["Al", 2.34, 0.93, -1.9], ["Al", -0.13, 2.31, 2.27], ["F", -1.54, 2.61, 1.22], ["Al", -2.53, 0.87, -1.88], ["F", 0.89, 1.23, -2.91], ["F", -3.55, -0.17, -0.83], ["F", 3.33, -0.87, 1.23], ["F", -2.14, -0.54, -2.93], ["F", 0.9, 3.39, 1.24]]}}}, "notes": {"on all the methods": ["Charges from +2 to −2 were calculated, in a supercell of 64 atoms whose images lie 9.8 Å apart. There, at one mean-value k-point, away from Γ, VASP relaxed 45 defect structures with PBEsol, and then, with r²SCAN, the best at each charge that the defect held. A relaxation stops, often at its first step in the second functional, once it is predicted to gain under 4 meV more in the first or 8 meV in the second (16 after its first step), and that gain is counted. One that runs out of steps may have up to 50 meV left. The size correction (after Kumagai and Oba) uses a static permittivity of 4.7 to 5.0 by axis. Of the structures in PBEsol, 16 began from random distortions, at charges of 0 and −1. Where PBEsol left other forms near the best there, the lowest few were relaxed in r²SCAN too. Last, seven in PBEsol began from the best structure of a nearby charge. That stage found no clearly lower state that is counted.", "An electron that might trap itself beside it wasn't sought.", "Only the nearest neighbours are listed, so longer bonds may be left out.", "Every value leaves out spin–orbit coupling, which in r²SCAN hardly changes the host's gap.", "The host was relaxed with its symmetry kept. On a coarser k-mesh that both codes took, VASP's gap with the supercell's PAW files differs from our DFT code's in HSE06 by −0.041 eV (−0.4%), and in DD-RSH-CAM by −0.172 eV (−1.1%). The conduction-band bottom is set by our DFT code's gap, so depths below it from VASP's cells would change by as much against VASP's own.", "DD-RSH-CAM's share of exact exchange comes from the electronic permittivity in r²SCAN, and wasn't made self-consistent. Fitted to the screening in the random-phase approximation on r²SCAN's bands, its inverse range is 1.55 Å⁻¹.", "The search can still miss a lower structure. In 91 settled defects of a random sample, twelve further random starting structures at each charge that they held lowered the least energy at some Fermi level by over 0.1 eV in 11, in r²SCAN's first supercell. The median of those falls was 0.4 eV (17% of the gap), and the largest 1.9 eV. Counting unstable charges too, 27 of 424 states fell by over 0.1 eV. This record's values include no such further random structures.", "To scale any error here, 0.1 eV is 0.95% of this crystal's gap in HSE06. The tests and other runs of ours that the methods' notes cite mostly used earlier builds of the programs."], "on r²SCAN": ["Aligned by the mean electrostatic potential, HSE06's valence-band top lies 1.18 eV below r²SCAN's, and its conduction-band bottom 0.26 eV above r²SCAN's, whose gap is 9.08 eV with the supercell's settings. Unless it is said below, a deep level stays put while those edges move, so its depth changes by that edge's shift.", "With r²SCAN, VASP also relaxed the states that are stable or nearly so in a larger supercell, of 152 atoms whose images lie 12.5 Å apart, and corrected them likewise. That changed their energies by +0.07 eV at +1 with the hole trapped, +0.10 eV at +1 with the hole trapped in another way, +0.02 eV at 0 and −0.08 eV at −1. The results include those changes, while the structures and the relaxation that follows a capture are the first cell's. Any other charge takes the change of the nearest one that was repeated without a trapped carrier. Counting from the valence-band top, the first cell alone gave (+1/0) at 3.74 eV; (0/−1) at 9.42 eV.", "At the level (+1/0) the hole is localised on a single F (one with 1 Al neighbour). Its energy is taken from the orbital that it empties, in the distorted cell with that orbital filled, since r²SCAN would spread it out, and moves with the valence-band top from r²SCAN to HSE06.", "At a charge of 0, it has 4 F at 1.39 to 1.46 Å, where Al had 6 F at 1.80 Å (of which 2 F are now 2.45 to 2.48 Å away), and lies 0.6 Å off the site. At a charge of −1, with one unpaired electron and 77% of the atoms' spin on one B, it has 3 F at 1.48 Å, where Al had 6 F at 1.80 Å (of which 3 F are now 2.38 to 2.46 Å away), and lies 0.6 Å off the site. At a charge of +1 the defect has the localised hole. 81% of its orbital is on one F, with 13% on another F nearby. The first F's bond to Al, of 1.69 Å, lengthens by 0.20 Å. Farther out, one F at 2.39 Å moves most, by 0.33 Å.", "At a charge of −2 it or the atoms near it can rearrange, but the best such structure that was found misses being stable by 0.62 eV where it comes nearest: it has 6 F at 2.03 to 2.21 Å, where Al had 6 F at 1.80 Å.", "At a charge of +1 the defect can capture an electron from the conduction-band bottom, which frees 6.84 eV. The atoms then move, by 2.9 amu^½ Å in mass-weighted distance, and give 2.19 eV to phonons, so the emission peaks at 4.65 eV. Of that relaxation, 0.65 eV is the correction for the cell's size, mostly for the ions' polarisation beyond it. The motion and its forces are only those within the cell. By the forces that set off that motion, the phonons' mean energy is 67 meV, and so the Huang–Rhys factor is 33. That makes the band 0.90 eV wide at half its height in the cold, and 0.97 eV at 300 K. The two states' parabolas cross 2.5 eV up, which is the classical barrier to capture without light. Any error in HSE06's gap passes into these energies. Stiff modes rule the phonons' mean energy, so the Huang–Rhys factor is a lower bound. In our tests of an earlier version of this method in GaN, emission peaks were 0.15 to 0.9 eV too low, or 4 to 26% of its gap.", "These further numbers aren't settled. A state at a charge of +2 isn't counted, since this method can't put a further, loosely held hole on the same footing as the trapped first one. If it is counted, then by r²SCAN's own states, at +2, +1, 0, −1 and −2, without the trapped one, (+2/+1) lies 0.94 eV above the valence-band top.", "By this method a hole also traps itself in the perfect crystal, by 1.62 eV, so no more than the rest of its depth binds it to the defect.", "F₂ is taken as no richer than at 1000 K and 1 bar, and all else is at 0 K. With the Fermi level less than 0.59 eV above the valence-band top its energy is below zero, so it would form until it had pushed the Fermi level back.", "The size correction reaches 2.3 eV in the first supercell, so the energy at a charge of −2 is less sure. HSE06 often makes so wide a gap too narrow, by a few tenths of an eV or, in the widest, by over 2 eV, so levels may lie further from one edge or both than is given, and one just inside the true gap may be missed. The edges' error also passes into the formation energies of charged states, and of those with a shallow or localised carrier.", "The chemical potentials rest on energies at 0 K in r²SCAN, by our DFT code, of the elements, the host and any competing phases, each relaxed within its symmetry and searched for lower magnetic states in small cells. Those phases were picked from lists of known and predicted crystals by earlier calculations and learned potentials' estimates, so one may have been missed. Unmeasured cells that seem to be only the host with a little of the guest weren't counted.", "The formation energy depends only on the difference between the two chemical potentials, and other pairs may give the same.", "The potentials depend on a compound that is made of molecules, and is counted as a solid at 0 K. If it's a gas in a real growth, the defect's cost could differ by an eV or more."], "on HSE06": ["Our DFT code then relaxed the perfect cell and nine of the defect's structures in HSE06, on the same lattice. The perfect cell's atoms moved by up to 0.01 Å, which gained 0.02 eV, and the defect's structures were given the same moves beforehand. The valence-band top and the gap of 10.54 eV are HSE06's by our DFT code for the crystal's own cell, whose atoms were relaxed likewise, but on a k-mesh and with its symmetry kept. That widened the gap by 0.03 eV.", "At each structure's end our DFT code searched for a lower electronic state, with the net spin free. The atoms were held in that search, so it can miss a state that is lower only once they have moved. For the states that count it found none more than 0.03 eV lower.", "At a charge of +2 the defect was also relaxed from the structure and spin that it has in DD-RSH-CAM, which gave the state that counts, whose gain on relaxing is from there. At a charge of +1 the defect was also relaxed from the structure and spin that it has in DD-RSH-CAM, which gave no clearly lower state that it holds tightly.", "With r²SCAN, VASP also relaxed the states that are stable or nearly so in a larger supercell, of 152 atoms whose images lie 12.5 Å apart, and corrected them likewise. That changed their energies by +0.07 eV at +1, +0.02 eV at 0 and −0.08 eV at −1. HSE06 wasn't run in that cell, and its energies at those charges are given the same changes. Any other charge takes the change of the nearest one that was repeated without a trapped carrier. Where its own hole is spread and not trapped, that state takes the change of the one without it.", "As the Fermi level rises through the gap, the defect's charge goes from +2 to +1, then 0, then −1. (+2/+1) lies 0.99 eV above the valence-band top and 9.55 eV below the conduction-band bottom. (+1/0) lies 1.79 eV above the valence-band top and 8.76 eV below the conduction-band bottom. (0/−1) lies 9.61 eV above the valence-band top and 0.94 eV below the conduction-band bottom.", "Counting from the valence-band top, the study from r²SCAN's energies, in HSE06's gap of 10.52 eV on r²SCAN's structure, has (+1/0) at 3.68 eV; (0/−1) at 9.32 eV. That study's energy at a charge of +1 isn't plain r²SCAN's, whose self-interaction tends to spread a carrier. The trapped hole's energy is taken from its orbital, as calculated in the same structure without that carrier.", "At a charge of 0, it has 4 F at 1.38 to 1.45 Å, where Al had 6 F at 1.80 Å (of which 2 F are now 2.47 to 2.49 Å away), and lies 0.6 Å off the site. At a charge of +1, with one unpaired electron and 70% of the atoms' spin on one F, it has 4 F at 1.36 to 1.44 Å, where Al had 6 F at 1.80 Å (of which 2 F are now 2.54 to 2.75 Å away), and lies 0.6 Å off the site, and 2 F atoms have moved 0.6 to 0.8 Å off their sites. At a charge of −1, with one unpaired electron and 63% of the atoms' spin on one B, it has 3 F at 1.47 Å, where Al had 6 F at 1.80 Å (of which 3 F are now 2.37 to 2.46 Å away), and lies 0.6 Å off the site. At a charge of +2, with two unpaired electrons and 70% of the atoms' spin on two F, it has 4 F at 1.40 Å, where Al had 6 F at 1.80 Å (of which 2 F are now 2.55 to 2.67 Å away), and lies 0.7 Å off the site, and one F atom has moved 1.2 Å towards the defect's site.", "At a charge of −2 it can rearrange, but the best such structure that was found misses being stable by 0.48 eV where it comes nearest: it has 6 F at 2.02 to 2.19 Å, where Al had 6 F at 1.80 Å.", "The defect's own relaxation in HSE06 gained 0.40 eV at +2, 0.03 eV at +1, 0.03 eV at 0, 0.02 eV at −1 and 0.01 eV at −2. With self-interaction taken out, the study in r²SCAN traps a hole 3.68 eV from the valence-band top, at a charge of +1. Methods can differ by half an eV or more on such a carrier, even on one structure.", "At a charge of +1 the defect can capture an electron from the conduction-band bottom, which frees 8.76 eV. The atoms then move, by 3.3 amu^½ Å in mass-weighted distance, and give 2.50 eV to phonons, so the emission peaks at 6.25 eV. Of that relaxation, 0.59 eV is the correction for the cell's size, mostly for the ions' polarisation beyond it. The motion and its forces are only those within the cell. By the forces that set off that motion, the phonons' mean energy is 66 meV, and so the Huang–Rhys factor is 38. That makes the band 0.95 eV wide at half its height in the cold, and 1.03 eV at 300 K. The two states' parabolas cross 3.9 eV up, which is the classical barrier to capture without light. Any error in HSE06's gap passes into these energies. Stiff modes rule the phonons' mean energy, so the Huang–Rhys factor is a lower bound. This hybrid's light, as it's calculated here, wasn't checked against measurement.", "HSE06 often makes so wide a gap too narrow, by a few tenths of an eV or, in the widest, by over 2 eV, so levels may lie further from one edge or both than is given, and one just inside the true gap may be missed.", "The search can miss holes that are trapped on separate anions, and the hybrid was given a further start for them only where its notes say so, on one choice of atoms. So a state with several holes may lie lower than any here, by some tenths of an eV or more, which would move or add levels on the valence band's side."], "on DD-RSH-CAM": ["Our DFT code then relaxed the perfect cell and nine of the defect's structures in DD-RSH-CAM, on the same lattice. The perfect cell's atoms moved by up to 0.14 Å, which gained 0.98 eV, and the defect's structures were given the same moves beforehand. The valence-band top and the gap of 15.53 eV are DD-RSH-CAM's by our DFT code for the crystal's own cell, whose atoms were relaxed likewise, but on a k-mesh and with its symmetry kept. That widened the gap by 0.12 eV. DD-RSH-CAM's share of exact exchange falls from 100% at short range to 51% at long range, which is the inverse of the crystal's electronic permittivity, and is half way between at 0.3 Å.", "At each structure's end our DFT code searched for a lower electronic state, with the net spin free. The atoms were held in that search, so it can miss a state that is lower only once they have moved. For the states that count it found none more than 0.03 eV lower.", "At a charge of +2 the defect was also relaxed from the structure and spin that it has in HSE06, which gave no clearly lower state that it holds tightly. At a charge of +1 the defect was also relaxed from the structure and spin that it has in HSE06, which gave no clearly lower state that it holds tightly.", "With r²SCAN, VASP also relaxed the states that are stable or nearly so in a larger supercell, of 152 atoms whose images lie 12.5 Å apart, and corrected them likewise. That changed their energies by +0.07 eV at +1, +0.02 eV at 0 and −0.08 eV at −1. DD-RSH-CAM wasn't run in that cell, and its energies at those charges are given the same changes. Any other charge takes the change of the nearest one that was repeated without a trapped carrier. Where its own hole is spread and not trapped, that state takes the change of the one without it.", "As the Fermi level rises through the gap, the defect's charge goes from +2 to +1, then 0, then −1, then −2. (+2/+1) lies 4.37 eV above the valence-band top and 11.16 eV below the conduction-band bottom. (+1/0) lies 5.25 eV above the valence-band top and 10.27 eV below the conduction-band bottom. (0/−1) lies 13.29 eV above the valence-band top and 2.24 eV below the conduction-band bottom. (−1/−2) lies 14.92 eV above the valence-band top and 0.60 eV below the conduction-band bottom.", "Counting from the valence-band top, the study from r²SCAN's energies, in HSE06's gap of 10.5 eV, has (+1/0) at 3.68 eV; (0/−1) at 9.32 eV. That puts (+1/0) 6.84 eV and (0/−1) 1.19 eV below HSE06's conduction-band bottom. That study's energy at a charge of +1 isn't plain r²SCAN's, whose self-interaction tends to spread a carrier. The trapped hole's energy is taken from its orbital, as calculated in the same structure without that carrier.", "At a charge of 0, it has 4 F at 1.34 to 1.42 Å, where Al had 6 F at 1.77 Å (of which 2 F are now 2.49 to 2.52 Å away), and lies 0.6 Å off the site. At a charge of +1, with one unpaired electron and 91% of the atoms' spin on one F, it has 4 F at 1.33 to 1.41 Å, where Al had 6 F at 1.77 Å (of which 2 F are now 2.59 to 2.63 Å away), and lies 0.7 Å off the site, and one F atom has moved 1.0 Å towards the defect's site. At a charge of −1, with one unpaired electron and 65% of the atoms' spin on one B, it has 3 F at 1.44 Å, where Al had 6 F at 1.77 Å (of which 3 F are now 2.40 to 2.48 Å away), and lies 0.6 Å off the site. At a charge of +2, with two unpaired electrons and 91% of the atoms' spin on two F, it has 4 F at 1.35 to 1.39 Å, where Al had 6 F at 1.77 Å (of which 2 F are now 2.58 to 2.64 Å away), and lies 0.8 Å off the site, and one F atom has moved 1.1 Å towards the defect's site. At a charge of −2, it has 6 F at 2.04 to 2.18 Å, where Al had 6 F at 1.77 Å.", "The defect's own relaxation in DD-RSH-CAM gained 0.71 eV at +2, 0.30 eV at +1, 0.13 eV at 0, 0.09 eV at −1 and 0.18 eV at −2. With self-interaction taken out, the study in r²SCAN traps a hole 3.68 eV from the valence-band top, at a charge of +1. Methods can differ by half an eV or more on such a carrier, even on one structure.", "At a charge of +1 the defect can capture an electron from the conduction-band bottom, which frees 10.27 eV. The atoms then move, by 3.9 amu^½ Å in mass-weighted distance, and give 2.80 eV to phonons, so the emission peaks at 7.47 eV. Of that relaxation, 0.67 eV is the correction for the cell's size, mostly for the ions' polarisation beyond it. The motion and its forces are only those within the cell. By the forces that set off that motion, the phonons' mean energy is 63 meV, and so the Huang–Rhys factor is 44. That makes the band 0.99 eV wide at half its height in the cold, and 1.08 eV at 300 K. The two states' parabolas cross 5.0 eV up, which is the classical barrier to capture without light. Any error in DD-RSH-CAM's gap passes into these energies. Stiff modes rule the phonons' mean energy, so the Huang–Rhys factor is a lower bound. This hybrid's light, as it's calculated here, wasn't checked against measurement.", "In our tests on seven alkali halides, DD-RSH-CAM's gap was within 0.45 eV of the measured one in five, and 0.8 and 1.3 eV too wide in the two fluorides. So this gap may be too wide, and levels may lie nearer one edge or both than is given.", "The search can miss holes that are trapped on separate anions, and the hybrid was given a further start for them only where its notes say so, on one choice of atoms. So a state with several holes may lie lower than any here, by some tenths of an eV or more, which would move or add levels on the valence band's side."]}, "run_times": ["HSE06 single point, with a search for lower states, in our DFT code, 2 runs (64 atoms): 74 to 109 s each on 8 vCPUs (AMD EPYC).", "HSE06 relaxation, with a search for lower states, in our DFT code, 10 runs (64 atoms): 100 to 823 s each on 8 vCPUs (AMD EPYC, Intel Xeon).", "HSE06 band edges of the host in our DFT code (8 atoms): 6 s on 16 vCPUs (AMD EPYC).", "HSE06 relaxation of the host's own cell in our DFT code (8 atoms): 19 s on 8 vCPUs (AMD EPYC).", "HSE06 band edges of the host in our DFT code (8 atoms): 10 s on 8 vCPUs (AMD EPYC).", "DD-RSH-CAM single point, with a search for lower states, in our DFT code, 2 runs (64 atoms): 182 to 190 s each on 8 vCPUs (AMD EPYC, Intel Xeon).", "DD-RSH-CAM relaxation, with a search for lower states, in our DFT code, 11 runs (64 atoms): 182 to 2,099 s each on 8 vCPUs (AMD EPYC, Intel Xeon).", "DD-RSH-CAM band edges of the host in our DFT code (8 atoms): 11 s on 16 vCPUs (AMD EPYC).", "DD-RSH-CAM relaxation of the host's own cell in our DFT code (8 atoms): 32 s on 8 vCPUs (AMD EPYC).", "DD-RSH-CAM band edges of the host in our DFT code (8 atoms): 18 s on 8 vCPUs (AMD EPYC).", "HSE06 single point of a reference in our DFT code, 2 runs (1 to 12 atoms): 11 to 20 s each on 8 vCPUs (AMD EPYC).", "r²SCAN single point, with a search for lower states, in our DFT code, 4 runs (64 atoms): 21 to 46 s each on 8 vCPUs (AMD EPYC).", "r²SCAN single point of a reference in our DFT code, 2 runs (1 to 12 atoms): 3 to 13 s each on 8 vCPUs (AMD EPYC, Intel Xeon)."]}